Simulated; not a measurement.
{"fragment": "CHCHC", "formula": "C3H2", "covered_by": "CN*, 2 in the cell, or 2.0 a nm²", "face": "Rh(111)", "about": "Part of a network of reactions for the thermal atomic layer deposition of Rh on itself. The slab was cut from the crystal at rev-vdW-DF2's lattice (a = 3.811 Å), and is 6.6 Å thick, with its lowest 50% of atoms held. In rev-vdW-DF2's tests of this slab with Cl, CO and an adatom, a finer k-mesh than the energies' moved an energy of adsorption by up to 0.01 eV (0.6%), a wider cell (where the site was the same) by 0.04 eV (2.1%), and more held layers by 0.06 eV (3.0%), where the percentages are of those energies' mean size. The clean slab has no moment in rev-vdW-DF2, but r²SCAN+rVV10 has a magnetic state that is 3 meV an atom lower, which isn't used.", "method": "Plane-wave PAW DFT in our DFT code. rev-vdW-DF2 made the structures and vibrations, from starts that learned potentials proposed, and r²SCAN+rVV10, optB88-vdW and RPBE are single points on those structures. optB88-vdW is close kin to rev-vdW-DF2, so their agreement shows little. RPBE has no dispersion, so it binds large fragments too weakly, to the slab and to each other. A star marks what is adsorbed. Energies are electronic, with no zero-point energy unless they say so. PET-MAD ran with D3 dispersion. The slab is Rh64, with its lowest 32 atoms held, in a cell of 1.01 nm² by 22.5 Å, with a dipole correction. Its k-mesh is 2×2 shifted for structures and 3×3 shifted for energies, which are extrapolated from a Gaussian smearing of 0.2 eV. Each energy had a search for lower electronic states. rev-vdW-DF2's also tested for a magnet, and the other methods have spin only where it found one. In a bond or a structure the slab's atoms are marked (s) and the layer's (l), and z is from the slab's highest atom under the layer alone. Atoms count as bonded within 1.22 times the sum of their covalent radii plus 0.1 Å, and hollows of different stacking aren't told apart. Wavenumbers are with the slab held still, so by the reduced mass the stretch of a bond to one of its atoms is too low, by up to about half where that atom is much the lighter. The layer is held still too, so the stretch of a heavy atom's bond to one of its light atoms can be several times too low. The layer's copies are spectators, and whatever the equation names is added to them. Every structure has that same count, which stay whole on the slab but are arranged anew, and its energy is taken against the layer alone, as its own search arranged it, which needn't be the lowest way. What is added can squeeze the spectators into the rest of a small cell, which can cost more than on a wide face at this coverage. Only a metal atom that is added, bare or in a complex, may bond to spectators, and not if one of its ligands is their like. Any other bond to one counts as another species, and so as another step. Whether such a layer would form, or last at a process's temperature, isn't tested here.", "the_layer_alone_in_rev-vdW-DF2": {"copies_by_their_bonds": {"C to 3 Rh; N to 2 Rh": 2}}, "known_errors": ["Against 9 binding energies of H, O and small molecules on Ru, Rh and Ir, derived from measurements, the mean absolute error was 0.33 eV (29% of the mean size) in rev-vdW-DF2, 0.49 (43%) in r²SCAN+rVV10, 0.33 (29%) in optB88-vdW and 0.29 (25%) in RPBE. In rev-vdW-DF2, all of them were too strong. RPBE's error is mostly that of NH₃ and two alkanes, which it binds too weakly or not at all. In rev-vdW-DF2, 7 differences between them of over 0.2 eV (0.61 on average) were 25% off, and 100% had the right sign. So rev-vdW-DF2 missed our pass mark (0.2 eV and 25%, with differences under 50% off and 85% right in sign). Trends between faces are barely tested. No measured case had a halogen, a precursor or a large ligand, or was on Mo or a compound.", "That check is of clean faces. Among spectators only two values were checked, water's binding among O on Ru and CO's barrier to burning among O on Rh (with 0.44 of a layer, against the measured 0.5), and the mean absolute error was 0.18 eV (20% of the mean size) in rev-vdW-DF2, 0.33 (37%) in r²SCAN+rVV10, 0.18 (21%) in optB88-vdW and 0.27 (30%) in RPBE. These are too few for a pass.", "A lower arrangement may exist. A fragment that is no step's reactant has seldom had such a start.", "Of 161 random states and tops on covered faces, a search twice as long from another seed found one lower by over 0.1 eV for 29 (18%), by 1.12 eV at most, and only a higher one for 25. It found one for 1 of the 2 that had none.", "In 14 random cases with no spin in the narrower cells, VASP's r²SCAN+rVV10 gave the saddles' heights over their two ends within 0.008 eV of this program's on average (1.0% of their mean size), and 0.04 eV at worst."], "search": "The learned potential PET-MAD relaxed 56 starts, and then 32 changes to the lowest. Some were set aside, as it broke up (3 starts); it bonded to a spectator (1 start). Another learned potential relaxed the lowest again. DFT relaxed 5 of the proposed structures.", "reaction": "3 CH4(g) → CHCHC* + 5 H2(g)", "its_energy_eV": {"covered": {"rev-vdW-DF2": 3.11, "r²SCAN+rVV10": 3.34, "optB88-vdW": 3.21, "RPBE": 4.23, "range": "1.12 eV, 32% of their mean size (0.23 eV without RPBE)", "signs": "agree"}, "clean": {"rev-vdW-DF2": 3.11, "r²SCAN+rVV10": 3.33, "optB88-vdW": 3.22, "RPBE": 4.23}}, "rise_from_the_clean_face_eV": {"rev-vdW-DF2": 0.0, "r²SCAN+rVV10": 0.01, "optB88-vdW": -0.02, "RPBE": 0.0, "range": "0.03 eV, of values near zero (0.03 eV without RPBE)", "signs": "too near zero to tell"}, "in_rev-vdW-DF2": {"bonded": "C to 3 Rh; C to 1 Rh; C to 2 Rh", "bonded_on_the_clean_face": "C to 3 Rh; C to 1 Rh; C to 2 Rh", "bonds_to_the_slab_Å": {"C1–Rh(s)": [1.93, 1.96, 2.08], "C2–Rh(s)": [2.22], "C4–Rh(s)": [2.01, 2.23]}, "own_bonds_Å": {"C1–C2": 1.43, "C2–H3": 1.1, "C2–C4": 1.43, "C4–H5": 1.1}, "bader_charge_e": -0.42, "bader_charges_e": {"C1": -0.33, "C2": -0.04, "H3": 0.09, "C4": -0.21, "H5": 0.07}, "work_function_eV": {"the_layer_alone": 5.87, "with_it": 5.44}, "wavenumbers_cm-1": "197 256 326 423 469 505 640 740 872 1028 1121 1184 1289 2965 3026", "to_the_nearest_spectators_Å": ["C1–C(l) 4.07", "C4–C(l) 4.58"], "structure_Å": "C1 0.00 0.00 1.15; C2 -0.74 -0.80 2.08; H3 -1.23 -0.38 2.96; C4 -0.96 -2.15 1.67; H5 -1.61 -2.76 2.32; Rh(s) -1.56 -0.76 0.02; Rh(s) -0.10 1.61 0.05; Rh(s) 1.31 -0.78 -0.04; Rh(s) -0.13 -3.06 0.08; C(l) -2.85 2.89 1.39; C(l) -5.53 -1.81 1.38"}, "run_times": ["a search for a fragment's layers with the learned potential PET-MAD (96 atoms): 2,444 s on 16 vCPUs (AMD EPYC).", "anneals by molecular dynamics, and relaxations with a learned potential, and not DFT (68 atoms): 172 s on one shared H100.", "relaxations with a learned potential, and not DFT, 2 runs (68 to 73 atoms): 2 to 3 s each on one shared H100.", "rev-vdW-DF2 relaxation of a slab in our DFT code, 9 runs (68 to 73 atoms): 48 to 323 s each on 16 vCPUs (AMD EPYC, Intel Xeon).", "rev-vdW-DF2 single point on a slab in our DFT code, with a search for lower electronic states, 3 runs (68 to 73 atoms): 26 to 438 s each on 16 vCPUs (AMD EPYC, Intel Xeon).", "a search for a fragment's poses with the learned potential PET-MAD (69 atoms): 176 s on 16 vCPUs (AMD EPYC).", "a search for a fragment's poses among spectators with the learned potential PET-MAD (73 atoms): 158 s on 16 vCPUs (AMD EPYC).", "r²SCAN+rVV10 single point on a slab in our DFT code, with a search for lower electronic states, 2 runs (68 to 73 atoms): 99 to 130 s each on 16 vCPUs (AMD EPYC).", "optB88-vdW single point on a slab in our DFT code, with a search for lower electronic states, 2 runs (68 to 73 atoms): 40 to 57 s each on 16 vCPUs (AMD EPYC).", "RPBE single point on a slab in our DFT code, with a search for lower electronic states, 2 runs (68 to 73 atoms): 29 to 64 s each on 16 vCPUs (AMD EPYC, Intel Xeon).", "rev-vdW-DF2 force constants of an adsorbate by finite differences in our DFT code (73 atoms): 547 s on 16 vCPUs (AMD EPYC)."]}